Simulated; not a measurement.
{"formula": "CaZrO3", "space_group": "Pnma", "property": "barrier to an ion's migration", "of": {"ion": "Ca", "charge": 2, "mechanism": "vacancy", "path": "the easiest that leads in all three directions"}, "method": {"name": "r²SCAN in a supercell, on paths from nudged elastic bands in the learned potential PET-MAD", "program": "The DFT code, with UPET 0.3.1 and ASE 3.30 for the paths", "known_error": "For doubly charged ions in crystals without moments we have compared only four barriers with measurements, which plain r²SCAN missed by 0.1 to 0.3 eV, three of them too low; the highest of those barriers is about 2.7 eV."}, "notes": ["The barrier is the least energy, above the lowest form of one isolated vacancy, at which the hops that were found join into one network in three directions. The energy to make the vacancy, its binding to other defects, and zero-point motion are left out.", "The supercell has 80 atoms and repeats every 11.2 Å, with the crystal's lattice held. The vacancy is made by removing Ca²⁺, against a uniform background charge, so no polaron goes with it.", "The potential's own values, the neighbours at the saddle and the size corrections come from structures that the learned potential PET-MAD relaxed and DFT didn't. The potential was trained on r²SCAN, and has no notion of charge.", "Each energy has its own size correction, for the strain between the defect and its periodic copies, which the potential finds in a cell of 320 atoms. By a sum over point charges, the charge's interaction with its copies makes the barrier too high by about 0.9 eV divided by the static permittivity, which wasn't calculated.", "Fixed settings of the search for hops, unless a run says otherwise: BFGS relaxes the defect's forms to 0.015 eV/Å or for 150 steps, whichever comes first. A band starts with 5 to 9 images between its ends, and has springs of 1 eV/Å² and the improved tangent. FIRE moves it to 0.3 eV/Å or for 25 steps, and then, with its top image climbing and looser limits for the others, to 0.04 eV/Å or for 80 steps. A band that passes a resting place is split there. A top image that hasn't settled is then moved on its own, by BFGS. A hop is given up if its ends relax to other places, if over 0.12 eV/Å is left on its top image, or if an atom jumps over 2.2 Å between images. In a larger cell BFGS relaxes each form and saddle to 0.01 eV/Å or for 110 steps, with a saddle kept from moving along its band. Any band still running 120 minutes into the search is stopped, and so is any relaxation at 180 minutes.", "Fixed settings of DFT's correction of a hop: it takes up to 10 quasi-Newton steps, which start from the potential's force constants and move no atom over 0.2 Å. They end once the next is predicted to change the energy by under 0.02 eV, or 0.06 after the last that is allowed, and that change is added. A saddle whose first forces reach 0.15 eV/Å (rms) is also tested by a step off it, if any step is left.", "The remaining notes are on the crystal's structure and ground state.", "The gap in r²SCAN is typically 20 to 30% too narrow, by our tests."], "caution": "Some of these results are doubtful; see the notes after them.", "structure": {"cell": {"a": 5.77, "b": 8.013, "c": 5.579}, "sites": [["Ca", "4c", 0.0516, 0.25, 0.4861], ["Zr", "4a", 0, 0, 0], ["O", "4c", 0.4583, 0.25, 0.6079], ["O", "8d", 0.2002, 0.5573, 0.6976]], "relaxed_in": "r²SCAN", "starting_structure": "a measured one from the Crystallography Open Database"}, "values": {"barrier_in_all_three_directions_eV": 2.84, "hops_calculated_in_DFT": [{"between": "two Ca sites", "length_Å": 4.12, "direction": "along ⟨101⟩", "saddle_above_the_lowest_form_eV": 2.82}, {"between": "two Ca sites", "length_Å": 4.05, "saddle_above_the_lowest_form_eV": 2.84}], "neighbours_of_the_moving_ion": {"at_the_limiting_saddle": "4 O at 2.13 to 2.32 Å and 4 Zr at 2.97 to 3.03 Å", "nearest_other_atom_there": "O at 2.98 Å", "nearest_O_there_had_they_not_moved": "1.65 to 2.46 Å", "nearest_O_when_it_is_on_its_lattice_site": "6 at 2.33 to 2.65 Å"}, "size_correction_in_the_barrier_eV": -0.08, "by_the_learned_potential_alone": {"barrier_in_all_three_directions_eV": 2.91, "energies_along_the_limiting_hop_without_size_correction_eV": [0.01, 0.36, 1.22, 2.29, 2.98, 2.31, 1.25, 0.37, 0.0], "limiting_hop_bows_by_Å": 0.2}}, "ground_state": {"method": "r²SCAN", "program": "dft", "energy_above_hull_meV_per_atom": 0, "magnetic_order": "none"}, "notes_on_the_results": {"notes": ["For the vacancy and the saddle, DFT's energy is that of a structure which the potential relaxed and DFT didn't, since DFT's forces on it were already small.", "On the potential's vacancy and saddle, r²SCAN found forces of 0.05 eV/Å (rms), so small that the energy to be gained by relaxing was only estimated.", "The easiest path, which crosses the crystal along a, takes 2.82 eV, by a calculation that rests partly on structures which only the potential relaxed.", "In the supercell the potential has 2.82 eV for the saddle that limits its own easiest path, and on the same structures, with no atom moved, a second potential, PET-OMat, has 2.86 eV.", "The search follows a limited number of forms and hops, and can miss a lower path. Of 6 candidate hops, 3 were followed to a saddle.", "The remaining notes are on the crystal's structure and ground state.", "Learned potentials relaxed some other structures of this formula and put them higher, and DFT didn't calculate them, so one may still be lower."]}, "run_times": {"this_property": ["The learned potential PET-MAD, relaxations and nudged elastic bands for a vacancy's hops (79 atoms, at least 3 paths, minima and saddles relaxed again with 319 atoms): 4.5 min on 16 vCPUs (Intel Xeon).", "The learned potential PET-MAD, finite-difference Hessian to precondition DFT's steps, 3 runs (79 atoms): 50 to 74 s each on 4 vCPUs, summing to 3.3 min.", "r²SCAN single point, 4 runs (79 atoms, 1 k-point, charged cell): 33 to 42 s each on 4 vCPUs (AMD EPYC), summing to 2.5 min.", "Together these used 94 vCPU-minutes."]}}